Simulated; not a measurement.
{"step": "a step that breaks Si158–H236 and forms O216–H236, which the search gave in place of Si–H–Si → Si–Si + H on a nearby anion, in a cell of charge +1", "site": "a vacancy of O", "place": "6.1 Å into the amorphous SiO₂ from interface 1, amorphous Al₂O₃ under amorphous SiO₂", "stack": "amorphous Al₂O₃ on amorphous SiO₂", "model": "The clean cell has 235 atoms and is 11.0 × 11.0 Å in the plane. It repeats 11 Å of amorphous Al₂O₃ and 13 Å of amorphous SiO₂, with no vacuum. The periodic stack has 11 Å of amorphous Al₂O₃ and 13 Å of amorphous SiO₂, with two abrupt interfaces and no hydrogen. Both glasses were melted and quenched together, with walls to keep their cations from mixing, on the learned potential NEP89, and then annealed on the learned potential PET-MAD, while a restraint kept the layers from polarising along the normal. This one was chosen from 8 that r²SCAN relaxed, by their energies, gaps, built-in fields and odd coordinations. r²SCAN aged it by keeping whichever of 140 local disturbances lowered it, and relaxed its atoms and its period at a fixed area. It is one model of many possible local structures.", "method": "Plane-wave PAW DFT in our DFT code, with waves that fade out about a cutoff of 510 eV and end at 561, the one k-point (¼, ¼, ¼) and 0.01 eV of Gaussian smearing. A model of springs sketched routes for this step, with its possible partners and the sides from which they meet. PET-MAD and another learned potential followed those, and proposed 8 routes. The meta-GGA r²SCAN took a single point at each one's top, and relaxed the ends of each, with all atoms free in a fixed lattice. It ran a climbing-image nudged elastic band of five inner images on 3 of them, and the one with about the lowest top is given, with a preference for the named bonds and for low ends. The screened hybrid HSE06 then relaxed that route's ends and band again. The values in the double range-separated hybrid HISS are single points on HSE06's structures. A charge's periodic images are removed by this study's own solution of Komsa and Pasquarello's model for layered dielectrics. A band edge is the bulk's in the same functional, lined up by the potential in its layer. Every functional's start, top and end were solved with a search for lower electronic states. This is one step at one site of one model, and another mechanism can be lower. The energies have no vibrations, tunnelling or temperature.", "known_errors": "Against 10 measured activation energies of H₂'s reaction with dangling bonds and of the H's loss, with zero-point terms, HSE06 was 0.35 eV off on average (16% of their size). That missed our marks, but beat predicting no change between like cases. The others' mean misses were: HISS 0.36 eV (17%), r²SCAN 0.39 eV (18%). At the Si and Ge of a channel, its barriers counted from H₂ in the gas were on average 0.33 eV too low (21%), and its energies to free an H atom 0.48 eV too high (18%). Some of the measured barriers count from H₂ dissolved in the oxide, which could move that first error by 0.1 eV (6%) either way. Those are all in Si, SiGe, SiC or SiO₂, and no other material's, passivant's or step's energy was checked. In 162 cases drawn at random, a wider search from another seed found a top over 0.1 eV lower in r²SCAN for 11, by up to 1.05 eV (65% of its barrier). In 124 cases, VASP's r²SCAN barrier on the same structures differed by 0.01 eV on average (0.9%).", "notes": ["The path was begun for the named step, so a more direct one between these ends can be much lower.", "In HSE06 and r²SCAN the step between the relaxed ends differs from its name, as Si146–H236 is parted at both ends and Si146–Si158 is parted at both ends.", "In HSE06 and r²SCAN H236 starts on Si158 alone, and not midway in a bond.", "In HSE06 and r²SCAN an atom over 5 Å away moves by over 0.4 Å between the ends, so the energies may include a change in the stack itself.", "In HSE06 the path passes a well of at least 0.26 eV, so it is more than one step, and only one of its tops was climbed.", "In r²SCAN the path passes a well of at least 0.25 eV, so it is more than one step, and only one of its tops was climbed.", "In HISS the top is lower with more unpaired spins than the path had, and has that state's energy, without a relaxation of its own."], "conventions": "The reaction energy is the end's less the start's. Each is this route's own local minimum, with the reactants or the products side by side, and their lowest form can lie well under it. Atoms keep their numbers in the clean stack, but for added ones and the site's own H, which follow those, and z runs across the layers. Each near atom is given in one periodic image, so a bond may cross the cell's edge. An IAO charge is an atom's charge in our DFT code's intrinsic atomic orbitals. This thin cell's gap is wider than the bulk's, so it can hold a carrier on atoms that it would leave in a thick layer.", "bonds_in_HSE06": {"broken": ["Si158–H236"], "formed": ["O216–H236"]}, "barrier_eV": {"HSE06": 3.27, "HISS": 3.63, "r²SCAN": 3.19}, "reverse_barrier_eV": {"HSE06": 1.11, "HISS": 1.2, "r²SCAN": 1.0}, "reaction_energy_eV": {"HSE06": 2.16, "HISS": 2.43, "r²SCAN": 2.19}, "agreement_of_the_functionals": {"spread_of_the_barrier": "0.44 eV, or 13% of HSE06's barrier", "all_give_the_reaction_energy_one_sign": true}, "paths": {"HSE06": {"distance_along_it_angstrom": [0.0, 1.47, 2.78, 3.68, 5.15, 6.71, 8.3], "uncorrected_energy_eV": [0.0, 0.44, 0.18, 0.36, 3.23, 2.4, 2.13], "lengths_angstrom": {"Si146–Si158": [4.38, 3.79, 4.08, 3.94, 3.35, 3.0, 2.92], "Si146–H236": [3.53, 2.46, 1.48, 1.49, 2.05, 3.1, 4.23], "Si158–H236": [1.47, 1.53, 2.75, 2.5, 1.82, 2.28, 2.37], "O216–H236": [2.49, 2.38, 2.72, 2.46, 1.17, 0.97, 0.98]}}, "r²SCAN": {"distance_along_it_angstrom": [0.0, 1.37, 2.57, 3.43, 4.92, 6.92, 8.11], "uncorrected_energy_eV": [0.0, 0.4, 0.15, 0.29, 3.15, 2.3, 2.16], "lengths_angstrom": {"Si146–Si158": [4.37, 3.8, 4.04, 3.95, 3.38, 3.0, 2.95], "Si146–H236": [3.52, 2.49, 1.49, 1.49, 2.07, 3.56, 4.26], "Si158–H236": [1.47, 1.54, 2.71, 2.52, 1.84, 2.34, 2.37], "O216–H236": [2.49, 2.38, 2.68, 2.47, 1.16, 0.98, 0.98]}}}, "hydrogen's_vibrations_in_r²SCAN": {"moving_atoms_with_all_others_held": ["H236"], "harmonic_modes_per_cm": {"start": [809, 858, 2223], "top": ["1043i", 731, 1641], "end": [462, 1152, 3381]}, "zero_point_energy_to_add_eV": {"barrier": {"H": -0.094, "D": -0.066}, "reverse_barrier": {"H": -0.163, "D": -0.115}, "reaction_energy": {"H": 0.069, "D": 0.048}}}, "rates": {"about": "Estimates as (kT/h) exp(−barrier/kT), with any zero-point term above, and with no entropy or tunnelling. They are for atoms that already lie as at that end, so the supply of a reactant isn't in them. A barrier under 0.15 eV has none, nor has a path with no top between its ends, or an end that is held or that lies over a dip. The isotope ratio is from the harmonic partition functions of the modes above. An error of 0.1 eV is a factor of 18 at 125 °C, and of 6 at 400 °C.", "forward at 125 °C": {"log10_per_second": {"HSE06": -27.3, "HISS": -31.8, "r²SCAN": -26.3}, "spread_in_decades": 5.5, "rate_over_that_with_D_for_every_moving_H": 2.3}, "forward at 400 °C": {"log10_per_second": {"HSE06": -10.6, "HISS": -13.3, "r²SCAN": -10.0}, "spread_in_decades": 3.3, "rate_over_that_with_D_for_every_moving_H": 1.8}, "reverse at 125 °C": {"log10_per_second": {"HSE06": 0.9, "HISS": -0.2, "r²SCAN": 2.3}, "spread_in_decades": 2.5, "rate_over_that_with_D_for_every_moving_H": 4.4}, "reverse at 400 °C": {"log10_per_second": {"HSE06": 6.1, "HISS": 5.4, "r²SCAN": 6.9}, "spread_in_decades": 1.5, "rate_over_that_with_D_for_every_moving_H": 2.5}}, "electrons_in_HSE06": {"gap of amorphous Al₂O₃, eV": 5.44, "start": {"iao_charges": {"H236": -0.19, "Si158": 1.59, "Si146": 1.95, "O216": -0.92}, "localised orbitals over the valence edge of amorphous Al₂O₃": [{"eV": 4.92, "spin": "both", "filling": 0.0, "largest_shares": {"Si146": 0.42, "O109": 0.12, "O222": 0.12, "O78": 0.1}}]}, "top": {"iao_charges": {"H236": 0.23, "Si158": 1.52, "Si146": 1.51, "O216": -0.82}, "localised orbitals over the valence edge of amorphous Al₂O₃": [{"eV": -0.03, "spin": "both", "filling": 1.0, "largest_shares": {"H236": 0.23, "Si158": 0.19, "Si146": 0.14, "O216": 0.13}}, {"eV": 3.36, "spin": "both", "filling": 0.0, "largest_shares": {"Si158": 0.39, "Si146": 0.15, "H236": 0.14, "O105": 0.07}}]}, "end": {"iao_charges": {"H236": 0.45, "Si158": 1.23, "Si146": 1.57, "O216": -0.75}, "localised orbitals over the valence edge of amorphous Al₂O₃": [{"eV": -0.55, "spin": "both", "filling": 1.0, "largest_shares": {"Si158": 0.33, "Si146": 0.17, "O222": 0.08, "O119": 0.08}}, {"eV": 4.44, "spin": "both", "filling": 0.0, "largest_shares": {"Si158": 0.33, "Si146": 0.31, "O105": 0.08, "O78": 0.05}}]}}, "ends_in_HSE06": {"start": [{"atom": "H236", "bonds_angstrom": {"Si158": 1.472}}, {"atom": "Si158", "bonds_angstrom": {"H236": 1.472, "O216": 1.612, "O119": 1.637, "O105": 1.638}, "bond_angles_degrees": [107.2, 107.8, 108.8, 110.4, 111.2, 111.5]}, {"atom": "Si146", "bonds_angstrom": {"O222": 1.534, "O78": 1.544, "O109": 1.548}, "bond_angles_degrees": [114.0, 122.2, 123.8]}, {"atom": "O216", "bonds_angstrom": {"Si165": 1.611, "Si158": 1.612}, "bond_angles_degrees": [150.4]}], "end": [{"atom": "H236", "bonds_angstrom": {"O216": 0.978}}, {"atom": "Si158", "bonds_angstrom": {"O119": 1.629, "O105": 1.687, "O216": 1.788}, "bond_angles_degrees": [97.4, 101.7, 104.5]}, {"atom": "Si146", "bonds_angstrom": {"O222": 1.586, "O109": 1.603, "O78": 1.611}, "bond_angles_degrees": [101.8, 111.0, 111.6]}, {"atom": "O216", "bonds_angstrom": {"H236": 0.978, "Si165": 1.746, "Si158": 1.788}, "bond_angles_degrees": [108.8, 115.0, 134.6]}]}, "near_atoms_in_HSE06_angstrom": {"start": {"H236": [-1.24, 1.51, -0.54], "O216": [0.97, 0.88, 0.44], "Si158": [-0.27, 1.92, 0.49], "Si146": [-1.72, -1.98, -0.88], "Si165": [2.33, 0.36, -0.24], "O78": [-0.59, -2.4, 0.08], "O215": [2.07, -1.03, -1.01], "O222": [-1.45, -1.4, -2.27], "O119": [-1.01, 1.88, 1.95], "O105": [0.22, 3.46, 0.23], "O109": [-3.14, -2.21, -0.3], "O173": [2.82, 1.39, -1.38], "O174": [3.42, 0.13, 0.93], "Si138": [0.62, -3.46, 0.4], "O170": [-1.52, 0.94, -3.29], "Si131": [-1.31, -0.61, -3.75], "O61": [1.52, -3.54, -0.94], "Si157": [-1.93, 3.04, 2.65], "Si152": [-4.27, -2.11, 0.9], "Si160": [-0.18, 4.65, 1.26], "O231": [-3.64, -1.82, 2.36], "O88": [-1.71, 4.37, 1.72], "O209": [1.62, -0.02, 4.68], "O235": [-0.07, -4.89, 0.61], "Si133": [-2.28, 2.21, -3.93], "O117": [0.79, 4.54, 2.54], "O214": [2.49, 2.23, 3.95], "O83": [3.37, 3.54, 1.75], "Si154": [1.7, 1.5, 5.18]}, "top, those over 0.1 Å from the start": {"H236": [0.0, 0.0, 0.0], "O216": [0.89, 0.66, 0.37], "Si158": [-0.44, 1.68, 0.56], "Si146": [-1.47, -1.29, -0.61], "Si165": [2.42, 0.3, -0.3], "O215": [2.1, -1.04, -1.11], "O222": [-1.32, -1.28, -2.19], "O119": [-1.14, 1.71, 2.0], "O105": [0.01, 3.19, 0.19], "O109": [-2.96, -1.61, -0.14], "O173": [2.82, 1.46, -1.3], "O174": [3.32, 0.09, 0.99], "Si138": [0.58, -3.52, 0.32], "O170": [-1.44, 1.01, -3.3], "Si157": [-2.02, 2.95, 2.68], "Si152": [-4.16, -1.84, 0.91], "Si160": [-0.24, 4.52, 1.2], "O231": [-3.66, -1.66, 2.44], "O88": [-1.76, 4.24, 1.71], "O235": [-0.03, -5.02, 0.54], "O117": [0.74, 4.38, 2.47], "O214": [2.62, 2.17, 3.84], "O83": [3.42, 3.78, 1.79], "Si154": [1.79, 1.53, 5.1]}, "end, those over 0.1 Å from the start": {"H236": [1.48, 1.07, 1.66], "O216": [1.13, 0.87, 0.77], "Si158": [-0.52, 1.47, 0.45], "Si146": [-1.35, -1.14, -0.56], "Si165": [2.44, 0.29, -0.23], "O222": [-1.21, -1.18, -2.14], "O119": [-1.2, 1.6, 1.92], "O105": [-0.11, 3.07, 0.12], "O109": [-2.85, -1.47, -0.1], "O173": [2.83, 1.44, -1.25], "O174": [3.39, -0.02, 1.0], "Si138": [0.55, -3.54, 0.31], "O170": [-1.43, 1.04, -3.31], "Si131": [-1.22, -0.55, -3.66], "Si157": [-2.03, 2.85, 2.61], "Si152": [-4.07, -1.79, 0.89], "Si160": [-0.28, 4.43, 1.1], "O231": [-3.62, -1.71, 2.44], "O88": [-1.78, 4.17, 1.69], "O235": [-0.08, -5.06, 0.49], "O117": [0.73, 4.34, 2.37], "O214": [2.6, 2.07, 3.63], "O83": [3.42, 3.86, 1.76], "Si154": [1.84, 1.53, 5.0]}}, "other_routes_in_r²SCAN": ["Its top lies 0.00 eV over the given one's, and in it Si158–H236 doesn't change as named and Si146–Si158 doesn't change as named.", "Its top lies 0.14 eV over the given one's, and in it Si158–H236 doesn't change as named and Si146–Si158 doesn't change as named."], "run_times": ["r²SCAN relaxation in our DFT code (235 atoms): 40 s on 16 vCPUs (AMD EPYC).", "r²SCAN single point with a search for lower states in our DFT code, 4 runs (235 atoms): 67 to 425 s each on 16 vCPUs (AMD EPYC, AMD EPYC 9755, Intel Xeon).", "sketches of the reaction's routes from a model of springs: 4 s on 2 vCPUs (AMD EPYC).", "searches for saddles and their ends with a learned potential, and not DFT (235 atoms): 29 s on one shared H100.", "r²SCAN single point in our DFT code, 8 runs (235 atoms): 30 to 100 s each on 16 vCPUs (AMD EPYC, Intel Xeon, Intel Xeon 6975P-C).", "r²SCAN relaxation of a reaction's end in our DFT code, 16 runs (235 atoms): 51 to 434 s each on 16 vCPUs (AMD EPYC, Intel Xeon, Intel Xeon 6975P-C).", "search of the reaction's routes with the learned potential PET-MAD (235 atoms): 889 s on 16 vCPUs (AMD EPYC).", "r²SCAN elastic band in our DFT code, 3 runs (235 atoms): 765 to 1,197 s each on 16 vCPUs (Intel Xeon).", "HSE06 relaxation in our DFT code (235 atoms): 16 s on one H200.", "HSE06 single point with a search for lower states in our DFT code (235 atoms): 25 s on one H200.", "HSE06 relaxation of a reaction's end in our DFT code, 2 runs (235 atoms): 248 to 360 s each on 16 vCPUs (AMD EPYC 9755, Intel Xeon 6975P-C).", "HSE06 elastic band in our DFT code (235 atoms): 6,965 s on 16 vCPUs (Intel Xeon).", "HSE06 single point with a search for lower states in our DFT code, 3 runs (235 atoms): 1,350 to 2,055 s each on 16 vCPUs (Intel Xeon).", "HISS single point with a search for lower states in our DFT code, 3 runs (235 atoms): 713 to 5,215 s each on 16 vCPUs (AMD EPYC, Intel Xeon).", "HISS single point with a search for lower states in our DFT code (235 atoms): 36 s on one H200.", "r²SCAN displacements of hydrogen in our DFT code, 3 runs (235 atoms): 103 to 186 s each on 16 vCPUs (AMD EPYC, AMD EPYC 9755, Intel Xeon 6975P-C)."]}